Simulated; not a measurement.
{"formula": "La10Ga3Ge3", "space_group": "P-62m", "property": "relaxed structure and formation energy", "method": {"name": "r²SCAN", "program": "dft", "known_error": "On alloys and other crystals with few anions or none in our tests, it missed measured formation enthalpies by 0.05 eV per atom and volumes by 1.5% on average. Its competing phases and elements may have used any of our builds. Put on one zero, their energies agreed within 0.13 meV per atom in nine of ten, but about one magnetic run in fifty ended in another state."}, "notes": ["A learned potential took the relaxation's first steps, and DFT finished it. No distortion of lower symmetry was looked for, except any that an order of spins or orbitals brings, so the crystal may be unstable against one.", "The hull is built from a list of measured and predicted phases of these elements, in the same method. Most of those were relaxed by a learned potential and then loosely by DFT, which in a few left the potential's cell as it was.", "The states at the Fermi level are averaged over about 0.1 eV.", "A label such as La1 counts that element's sites, in the structure's order.", "The formation energy is relative to double hcp La, α-Ga and diamond Ge.", "Our list of phases has no other structure of this formula, so none was compared."], "caution": "Some of these results are doubtful; see the notes after them.", "structure": {"cell": {"a": 8.966, "c": 7.18}, "sites": [["La", "3f", 0.2416, 0, 0], ["La", "3g", 0.7501, 0, 0.5], ["La", "4h", "1/3", "2/3", 0.2493], ["Ga", "3f", 0.5958, 0, 0], ["Ge", "3g", 0.3936, 0, 0.5]], "relaxed_in": "r²SCAN", "before_relaxation": {"source": "a calculated one from the Alexandria database", "space_group": "P-62m", "cell": {"a": 9.023, "c": 6.974}, "sites": [["La", "3f", 0.2454, 0, 0], ["La", "3g", 0.7534, 0, 0.5], ["La", "4h", "1/3", "2/3", 0.258], ["Ga", "3f", 0.5992, 0, 0], ["Ge", "3g", 0.3928, 0, 0.5]]}}, "values": {"formation_energy_eV_per_atom": -0.651, "energy_above_hull_meV_per_atom": 56, "cohesive_energy_eV_per_atom": 4.37, "band_gap_eV": 0.0, "states_at_fermi_level_per_eV_per_atom": 0.61, "unenhanced_sommerfeld_coefficient_mJ_per_K2_per_mol_of_atoms": 1.44, "density_g_per_cm3": 6.03, "volume_Å3_per_atom": 31.24, "magnetic_order": "ferromagnetic", "kind_of_order_is_decided_in_this_method": false, "net_moment_μB_per_formula_unit": 0.72, "dimensions_of_bonding": 3, "is_polar": false, "nearest_neighbours_Å": {"La–Ge": 3.09, "La–Ga": 3.16}, "neighbours": {"La1": "3 Ga (2 at 3.16 and 1 at 3.18 Å), 6 La (2 at 3.75 and 4 at 3.91 Å) and 2 Ge at 3.84 Å", "La2": "3 Ge (2 at 3.09 and 1 at 3.20 Å), 2 Ga at 3.85 Å and 6 La (4 at 3.87 and 2 at 3.88 Å)", "La3": "3 Ga at 3.26 Å, 3 Ge at 3.29 Å and 8 La at 3.58 to 3.91 Å", "Ga": "9 La (7 at 3.16 to 3.26 and 2 at 3.85 Å)", "Ge": "9 La (7 at 3.09 to 3.29 and 2 at 3.84 Å)"}, "lowest_mixture_of_other_formulas": [{"formula": "La5Ga3", "space_group": "P4/ncc", "share_of_atoms": 0.5, "formation_energy_eV_per_atom": -0.557, "structure_is_from": "the Materials Project"}, {"formula": "La4Ge3", "space_group": "I-43d", "share_of_atoms": 0.292, "formation_energy_eV_per_atom": -0.974, "structure_is_by_analogy": true}, {"formula": "La7Ge3", "space_group": "P6_3mc", "share_of_atoms": 0.208, "formation_energy_eV_per_atom": -0.696, "structure_is_from": "Alexandria"}], "energy_above_that_mixture_meV_per_atom": 56}, "notes_on_the_results": {"notes": ["The magnetic order is undecided, since a rougher run with opposed spins, which are slight within the atomic spheres, ended near or below parallel spins and wasn't followed up. DFT often gives a metal weak moments that the real one lacks, so this one's may not be real."]}, "run_times": {"relaxation_and_ground_state": ["The learned potential PET-MAD, first guess at the structure, which DFT may not use (16 atoms): 15 s on 4 vCPUs (AMD EPYC).", "r²SCAN single point, 2 runs (16 atoms): 46 s (150 k-points, light settings) and 1.9 min (36 k-points, spin-polarised) on 4 vCPUs (Intel Xeon).", "r²SCAN single point, 8 runs (spin-polarised): from 14 s to 1.8 min (both of those: 16 atoms, 150 k-points, light settings) on 16 vCPUs, summing to 7.6 min.", "r²SCAN relaxation (16 atoms, 150 k-points, spin-polarised, 7 steps): 70 s on 16 vCPUs (AMD EPYC).", "r²SCAN single point with band energies (16 atoms, 252 k-points, bands at 68 k-points, spin-polarised): 82 s on 16 vCPUs (AMD EPYC).", "Together these used 2.9 vCPU-hours."]}}